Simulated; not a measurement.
{"material": "amorphous SiO₂/largely crystalline HfO₂ with an oxide layer of 50% Al and 50% Sn", "family": "dipole layers between amorphous silica and largely crystalline hafnia", "design": {"dopant": "Al", "codopant": "Sn", "share": 50}, "added_cations_1e14_per_cm2": {"Al": 3.63, "Sn": 3.63}, "method": "Learned potentials made this structure. NEP89 quenched the two films, and PET-MAD relaxed them, and then, with every mass set to 25 u, melted the middle of the stack at 5000 K, held it at 3200 K for 4.5 ps, cooled it to 1400 K in 9 ps and then to 100 K, and relaxed it. r²SCAN at 500 eV (PAW, Γ point, dipole correction) then relaxed it for up to 12 steps, towards 0.12 eV/Å. Atoms tagged 0 stayed where the potentials put them, and those tagged 2 moved as one body. The undoped stacks' and crystalline oxides' values were calculated beforehand in the DFT code, with the same PAW files. A threshold shift is the vacuum step of a blank, which is the same stack with a layer of HfO₂, less this stack's.", "check_against_measurements": "This method missed its check: for six elements, differences between mean shifts were 0.32 V off, where 0.25 was allowed and predicting no change gives 0.44. That supports a large change's direction, and not its size. The other quantities are unchecked. Measured with Al alone, in other stacks: +40 mV for each 10¹⁴/cm² (Suarez-Segovia et al., IEEE Electron Device Letters), and +0.12 V for 0.56 nm of its oxide (Zheng et al., IEEE Transactions on Electron Devices, 2022). No measured shift was compared for Sn.", "limits": "There is no silicon channel, gate metal or fixed charge, and the layer was put at the interface by hand. The potentials have no explicit long-range electrostatics. PET-MAD's energies favour large dipoles more than r²SCAN's do, so it probably exaggerates differences between layers. The slab's free faces can set its gap. The melt's height is fixed by an assumed volume for each oxide, which the added thickness mostly repeats.", "note": "This is one small glass. Its step scatters from glass to glass by 0.6 to 1.2 V, depending on the layer, so only the mean of many is a prediction. A state's shares are as the DFT code divides it among the atoms, and another division would give other shares.", "zero_of_the_shifts": "The blank only adds HfO₂ to HfO₂, which should shift nothing, yet its vacuum step lies 0.26 ± 0.05 V from that of the stack with no layer, for an unknown cause. So the zero of these shifts is unsure by about that much, and those from the blank were mostly more negative than the measured ones.", "threshold_shift_of_all_cells_V": {"mean": 0.034, "standard_error": 0.079, "cells": 118, "mean_from_the_stack_with_no_layer": 0.298}, "r2SCAN": {"vacuum_step_hafnia_less_silica_eV": -0.775, "slab_gap_eV": 2.998, "highest_filled_state_shares": {"O": 0.95, "Si": 0.0, "Hf": 0.04, "Al": 0.0, "Sn": 0.01}, "lowest_empty_state_shares": {"O": 0.61, "Si": 0.06, "Hf": 0.03, "Al": 0.02, "Sn": 0.28}, "threshold_shift_V": -0.021, "largest_force_left_eV_per_angstrom": 0.077, "dopants": {"Al": {"effective_coordination_number": 4.09, "oxygen_bond_angstrom": 1.786, "share_of_its_oxygens_on_Si": 0.4, "share_of_its_oxygens_on_Hf": 0.53}, "Sn": {"effective_coordination_number": 4.91, "oxygen_bond_angstrom": 2.026, "share_of_its_oxygens_on_Si": 0.5, "share_of_its_oxygens_on_Hf": 0.5}}, "Si_O_Si_bridges": 41, "oxygens_on_one_Si": 14, "O_O_bonds": 0}, "structure_from_the_learned_potentials": {"cell_angstrom": [10.5, 10.5, 28.0], "elements": "O Si O O Si O O O Si O O O Si Si O O Si O O Si Si Si O O O O O O O Si Si O O Si O Si Si O Si O O O O O O O Si O O Si O Si O Si O Si O O O Si O O O Si O O Si Si O O O O O O Hf O O Hf O Hf O Hf O O Hf O O O O O O Hf O O Hf Hf O O Hf O Hf O O O O O O Hf Hf Hf O Hf O Hf Hf O Hf O O O O Hf O O O Hf Hf O O Hf O O O Hf O O Hf O O O Hf O O O O Al O O O O O O O O Sn O Al Al O Sn Sn O Sn O O Al", "tags": "1110100111100111100000000110110111001101000010001111101001101001000010112221222212112121221121211111221121111122211211221122122112221211122212211111111111111111111111", "positions_angstrom": [[7.23, 10.304, 14.822], [8.735, 9.799, 12.153], [6.03, 6.251, 9.196], [5.727, 4.44, 7.434], [6.222, 10.069, 13.587], [9.86, 3.636, 6.034], [4.069, 10.345, 7.773], [7.945, 7.429, 10.694], [9.431, 2.159, 13.348], [6.434, 3.754, 9.636], [9.318, 8.621, 13.155], [3.89, 1.062, 5.43], [5.192, 7.603, 6.218], [6.009, 2.532, 10.555], [1.298, 4.831, 10.465], [3.308, 5.651, 9.053], [1.735, 5.967, 9.344], [2.062, 2.992, 5.783], [9.553, 6.292, 6.192], [6.739, 4.906, 8.592], [4.602, 10.347, 6.228], [10.162, 10.208, 6.66], [0.714, 2.523, 7.971], [4.682, 3.587, 5.346], [3.867, 2.398, 7.689], [5.042, 0.758, 13.372], [2.577, 0.887, 12.366], [0.279, 1.008, 5.863], [9.088, 2.499, 9.468], [8.445, 8.548, 9.548], [3.622, 2.554, 6.069], [1.577, 7.328, 10.214], [4.815, 3.127, 11.543], [7.818, 6.061, 11.594], [6.201, 0.14, 6.395], [4.479, 6.776, 9.062], [2.703, 8.28, 10.842], [0.649, 1.305, 10.376], [4.22, 1.172, 8.715], [3.151, 1.518, 9.865], [7.399, 4.626, 5.458], [4.439, 8.884, 5.52], [8.222, 4.952, 7.905], [5.248, 6.187, 5.424], [5.601, 1.299, 9.582], [1.017, 6.368, 7.9], [5.783, 4.693, 5.842], [9.318, 7.638, 8.528], [0.919, 6.168, 12.762], [1.869, 5.105, 12.03], [2.246, 9.729, 10.32], [2.097, 0.748, 10.774], [9.284, 0.668, 12.77], [8.778, 4.847, 6.359], [7.113, 9.87, 12.24], [7.301, 9.563, 6.898], [8.658, 9.953, 6.119], [9.769, 3.094, 12.048], [5.246, 8.788, 13.767], [10.303, 7.266, 7.284], [7.377, 2.356, 11.398], [10.142, 0.188, 8.214], [4.367, 7.405, 7.589], [8.688, 3.233, 10.866], [7.586, 9.566, 8.501], [0.325, 8.695, 6.63], [10.347, 1.604, 8.982], [0.586, 2.57, 6.355], [8.47, 4.848, 10.702], [6.732, 8.081, 6.496], [9.15, 9.594, 10.596], [4.157, 7.887, 10.204], [8.512, 9.198, 20.639], [5.012, 6.475, 20.838], [1.513, 7.949, 22.224], [4.86, 7.543, 17.115], [3.254, 1.554, 22.648], [10.259, 0.113, 21.118], [5.005, 3.946, 20.642], [10.259, 5.362, 21.125], [10.369, 5.086, 18.871], [5.014, 7.949, 22.229], [4.785, 4.075, 13.865], [8.627, 5.143, 16.945], [6.76, 0.111, 21.125], [5.04, 0.102, 17.055], [6.758, 1.551, 22.653], [1.296, 2.184, 16.813], [10.262, 9.244, 22.591], [1.51, 6.475, 20.836], [2.648, 8.364, 12.45], [8.599, 3.693, 18.494], [1.509, 1.225, 20.832], [8.356, 10.286, 17.173], [8.506, 2.698, 22.229], [10.2, 0.889, 17.288], [3.342, 7.814, 19.037], [3.324, 10.345, 18.957], [6.801, 1.179, 17.336], [8.623, 6.032, 13.073], [1.507, 2.697, 22.226], [6.765, 9.245, 22.602], [8.144, 2.876, 14.087], [6.756, 2.547, 18.834], [3.262, 6.805, 22.648], [8.566, 2.31, 16.974], [3.205, 2.44, 15.152], [5.013, 3.703, 18.496], [1.384, 3.444, 15.153], [1.533, 8.729, 18.596], [10.259, 1.55, 22.649], [3.26, 5.362, 21.123], [8.511, 6.476, 20.837], [3.093, 0.856, 16.932], [1.524, 3.58, 18.535], [8.509, 1.228, 20.836], [0.091, 6.183, 16.938], [6.731, 7.777, 18.859], [3.264, 9.247, 22.6], [10.263, 6.803, 22.652], [10.375, 4.918, 15.002], [8.417, 8.867, 18.586], [5.017, 9.196, 20.643], [5.01, 1.224, 20.839], [5.667, 2.797, 16.565], [8.513, 7.949, 22.226], [6.759, 5.36, 21.126], [3.258, 5.087, 18.998], [10.079, 7.406, 15.252], [3.259, 0.111, 21.122], [6.75, 3.993, 22.603], [1.516, 9.196, 20.639], [1.483, 10.219, 17.345], [5.006, 2.699, 22.228], [6.712, 10.358, 19.015], [10.288, 2.535, 18.816], [4.97, 9.08, 18.552], [8.501, 3.948, 20.645], [6.764, 6.801, 22.654], [1.507, 3.946, 20.642], [6.57, 6.479, 17.242], [10.252, 3.993, 22.599], [3.255, 3.996, 22.6], [4.607, 5.103, 16.924], [10.212, 10.464, 15.497], [3.461, 6.484, 17.781], [3.398, 5.627, 11.883], [10.131, 7.772, 18.231], [6.622, 5.317, 15.342], [1.884, 7.146, 17.195], [7.85, 7.876, 16.574], [2.874, 10.241, 15.281], [2.084, 3.757, 13.028], [6.686, 5.105, 18.82], [3.478, 9.671, 13.606], [1.546, 4.678, 16.831], [10.108, 6.964, 13.53], [5.268, 4.163, 15.546], [10.141, 10.238, 19.033], [8.854, 9.124, 15.316], [3.747, 2.393, 13.226], [6.315, 5.729, 11.978], [8.42, 4.655, 14.881], [3.362, 2.536, 18.306], [0.163, 2.213, 14.346], [4.891, 4.887, 12.283]]}, "structure_after_r2SCAN": {"cell_angstrom": [10.5, 10.5, 28.0], "elements": "O Si O O Si O O O Si O O O Si Si O O Si O O Si Si Si O O O O O O O Si Si O O Si O Si Si O Si O O O O O O O Si O O Si O Si O Si O Si O O O Si O O O Si O O Si Si O O O O O O Hf O O Hf O Hf O Hf O O Hf O O O O O O Hf O O Hf Hf O O Hf O Hf O O O O O O Hf Hf Hf O Hf O Hf Hf O Hf O O O O Hf O O O Hf Hf O O Hf O O O Hf O O Hf O O O Hf O O O O Al O O O O O O O O Sn O Al Al O Sn Sn O Sn O O Al", "tags": "1110100111100111100000000110110111001101000010001111101001101001000010112221222212112121221121211111221121111122211211221122122112221211122212211111111111111111111111", "positions_angstrom": [[7.176, 10.219, 14.712], [8.713, 9.779, 12.102], [6.03, 6.253, 9.186], [5.727, 4.44, 7.434], [6.183, 10.029, 13.464], [9.86, 3.636, 6.034], [4.069, 10.345, 7.773], [7.915, 7.425, 10.668], [9.379, 2.145, 13.294], [6.416, 3.74, 9.61], [9.283, 8.593, 13.095], [3.89, 1.062, 5.43], [5.192, 7.603, 6.218], [5.992, 2.525, 10.532], [1.284, 4.781, 10.406], [3.314, 5.643, 9.037], [1.736, 5.939, 9.323], [2.062, 2.992, 5.783], [9.553, 6.292, 6.192], [6.739, 4.906, 8.592], [4.602, 10.347, 6.228], [10.162, 10.208, 6.66], [0.714, 2.523, 7.971], [4.682, 3.587, 5.346], [3.867, 2.398, 7.689], [5.026, 0.74, 13.286], [2.556, 0.849, 12.334], [0.279, 1.008, 5.863], [9.074, 2.494, 9.439], [8.438, 8.538, 9.538], [3.622, 2.554, 6.069], [1.561, 7.289, 10.2], [4.781, 3.109, 11.492], [7.767, 6.057, 11.563], [6.201, 0.14, 6.395], [4.479, 6.776, 9.062], [2.669, 8.255, 10.825], [0.638, 1.299, 10.371], [4.22, 1.172, 8.715], [3.141, 1.488, 9.857], [7.399, 4.626, 5.458], [4.439, 8.884, 5.52], [8.222, 4.952, 7.905], [5.248, 6.187, 5.424], [5.603, 1.282, 9.568], [1.017, 6.368, 7.9], [5.783, 4.693, 5.842], [9.318, 7.638, 8.528], [0.853, 6.113, 12.685], [1.826, 5.057, 11.978], [2.212, 9.699, 10.284], [2.076, 0.713, 10.749], [9.237, 0.66, 12.706], [8.778, 4.847, 6.359], [7.086, 9.843, 12.124], [7.301, 9.563, 6.898], [8.658, 9.953, 6.119], [9.743, 3.094, 12.008], [5.189, 8.756, 13.605], [10.303, 7.266, 7.284], [7.36, 2.353, 11.368], [10.142, 0.188, 8.214], [4.367, 7.405, 7.589], [8.662, 3.235, 10.83], [7.586, 9.566, 8.501], [0.325, 8.695, 6.63], [10.347, 1.604, 8.982], [0.586, 2.57, 6.355], [8.429, 4.848, 10.664], [6.732, 8.081, 6.496], [9.181, 9.567, 10.564], [4.137, 7.878, 10.204], [8.449, 9.154, 20.539], [4.95, 6.431, 20.738], [1.45, 7.906, 22.124], [4.809, 7.52, 17.012], [3.191, 1.51, 22.548], [10.196, 0.069, 21.018], [4.943, 3.902, 20.542], [10.196, 5.318, 21.025], [10.312, 5.053, 18.772], [4.952, 7.905, 22.129], [4.743, 4.051, 13.797], [8.57, 5.108, 16.858], [6.697, 0.067, 21.025], [4.989, 0.082, 16.968], [6.695, 1.507, 22.553], [1.248, 2.163, 16.724], [10.2, 9.201, 22.491], [1.447, 6.431, 20.736], [2.571, 8.338, 12.43], [8.533, 3.651, 18.406], [1.446, 1.182, 20.732], [8.296, 10.255, 17.064], [8.444, 2.654, 22.129], [10.147, 0.861, 17.185], [3.294, 7.78, 18.936], [3.264, 10.301, 18.851], [6.742, 1.151, 17.257], [8.556, 6.02, 13.041], [1.444, 2.653, 22.125], [6.703, 9.201, 22.501], [8.079, 2.86, 14.007], [6.693, 2.504, 18.758], [3.199, 6.761, 22.548], [8.497, 2.289, 16.876], [3.177, 2.419, 15.09], [4.954, 3.675, 18.412], [1.341, 3.423, 15.079], [1.49, 8.7, 18.502], [10.196, 1.506, 22.549], [3.197, 5.318, 21.023], [8.448, 6.432, 20.737], [3.039, 0.832, 16.869], [1.463, 3.548, 18.447], [8.446, 1.184, 20.736], [0.045, 6.161, 16.866], [6.684, 7.737, 18.761], [3.202, 9.203, 22.5], [10.201, 6.759, 22.552], [10.316, 4.9, 14.911], [8.365, 8.845, 18.494], [4.955, 9.152, 20.543], [4.947, 1.18, 20.739], [5.624, 2.79, 16.487], [8.45, 7.905, 22.126], [6.696, 5.317, 21.026], [3.195, 5.061, 18.897], [10.052, 7.394, 15.187], [3.196, 0.068, 21.022], [6.687, 3.949, 22.503], [1.453, 9.152, 20.538], [1.422, 10.203, 17.262], [4.944, 2.655, 22.128], [6.665, 10.312, 18.914], [10.225, 2.503, 18.712], [4.921, 9.042, 18.454], [8.438, 3.904, 20.545], [6.701, 6.757, 22.554], [1.444, 3.902, 20.542], [6.516, 6.458, 17.154], [10.189, 3.949, 22.499], [3.192, 3.952, 22.5], [4.535, 5.082, 16.834], [10.151, 10.438, 15.4], [3.408, 6.456, 17.68], [3.348, 5.6, 11.85], [10.085, 7.747, 18.147], [6.565, 5.298, 15.254], [1.836, 7.122, 17.09], [7.81, 7.835, 16.476], [2.824, 10.206, 15.211], [2.045, 3.707, 12.964], [6.625, 5.064, 18.712], [3.434, 9.654, 13.543], [1.493, 4.654, 16.739], [10.066, 6.916, 13.484], [5.213, 4.15, 15.474], [10.065, 10.214, 18.926], [8.808, 9.089, 15.232], [3.728, 2.36, 13.177], [6.261, 5.713, 11.919], [8.363, 4.623, 14.827], [3.304, 2.509, 18.224], [0.098, 2.2, 14.304], [4.845, 4.866, 12.229]]}, "run_times": ["melt and quench of 2 cells with the learned potential PET-MAD, 64 runs (166 atoms): 2,218 to 4,771 s each on 4 vCPUs (AMD EPYC, Intel Xeon).", "r²SCAN relaxation, 128 runs (166 atoms): 93 to 1,556 s each on 16 vCPUs (AMD EPYC, Intel Xeon).", "HSE06 single point, 4 runs (166 atoms): 420 to 564 s each on 16 vCPUs (AMD EPYC)."]}